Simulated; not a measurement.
{"formula": "NaCu(IO3)3", "space_group": "P-1", "property": "orbital make-up of the electronic states", "method": {"name": "r²SCAN, with Löwdin's projections of the states", "program": "our DFT code", "known_error": "In our tests on 61 crystals, our DFT code and VASP agreed within 0.05 eV on a centre and 1 point on a share nine times in ten, but another choice of orbitals often changes a share by 10 to 60% of itself, and typically moves a centre by 0.1 eV, or by 0.3 for an early metal's d and 0.7 for a metal's p."}, "notes": ["Our DFT code projects the states on free atoms' orbitals, made orthogonal by Löwdin's method, and our own script averages over energy, so counts and shares are approximate.", "A shell's centre is the mean energy of the middle 80% of its filled states, over all its element's atoms, and its marks are the means around their 10% and 90% points. Its count includes its share of the bonds, so a formally empty shell has one too.", "What a shell has below the lowest energy that is counted, as in the 2s bands of N, O and F, is left out, so its count can be short.", "Energies are from the valence-band top, and states are counted down to −12 eV. A shell may have gaps between its marks, so its centre is a mean and needn't be a level. Weight in a distant band can pull a mark far out, and the centre too.", "The shares of the highest filled and the lowest empty state are means over any states that are degenerate with them. Those within 0.3 eV can differ, since a flatter band nearby can outweigh that state.", "The rest of the states lies in shells that aren't named, such as most elements' outer s, or in no orbital, as between the atoms. Most metals' empty p shells aren't projected on, so their neighbours' counts and shares take in part of that weight.", "These states are calculated without spin–orbit coupling, which would split I 5p.", "The remaining notes are on the crystal's structure and ground state.", "r²SCAN can choose the wrong magnetic order, or give one to a crystal that really has none."], "caution": "The crystal's structure or ground state is in some doubt; see the notes after the results.", "values": {"filled_shells": {"Cu 3d": {"electrons_per_atom": 9.2, "centre_eV": -2.16, "lower_mark_eV": -4.6, "upper_mark_eV": -0.6}, "I 5p": {"electrons_per_atom": 2.2, "centre_eV": -5.95, "lower_mark_eV": -7.2, "upper_mark_eV": -2.8}, "O 2p": {"electrons_per_atom": 4.9, "centre_eV": -3.33, "lower_mark_eV": -6.5, "upper_mark_eV": -1.5}}, "shares_within_0.3_eV_of_the_valence_band_top_percent": {"Cu 3d": 61, "O 2p": 32, "I 5p": 2, "the rest": 5}, "shares_within_0.3_eV_of_the_conduction_band_bottom_percent": {"Cu 3d": 62, "O 2p": 27, "I 5p": 4, "the rest": 6}, "shares_of_the_highest_filled_state_percent": {"Cu 3d": 60, "O 2p": 33, "I 5p": 2, "the rest": 5}, "shares_of_the_lowest_empty_state_percent": {"Cu 3d": 62, "O 2p": 27, "I 5p": 4, "the rest": 6}}, "structure": {"cell": {"a": 7.288, "b": 7.725, "c": 8.234, "alpha": 70.19, "beta": 73.09, "gamma": 81.11}, "sites": [["Na", "2i", 0.306, 0.2078, 0.137], ["Cu", "1a", 0, 0, 0], ["Cu", "1b", 0, 0, 0.5], ["I", "2i", 0.2341, 0.6372, 0.7945], ["I", "2i", 0.267, 0.7305, 0.2386], ["I", "2i", 0.2995, 0.2173, 0.5934], ["O", "2i", 0.0554, 0.8303, 0.7941], ["O", "2i", 0.0983, 0.2116, 0.7914], ["O", "2i", 0.1542, 0.1998, 0.4511], ["O", "2i", 0.2232, 0.5416, 0.0307], ["O", "2i", 0.241, 0.8637, 0.3942], ["O", "2i", 0.2523, 0.935, 0.0449], ["O", "2i", 0.3033, 0.4624, 0.5116], ["O", "2i", 0.4507, 0.7644, 0.7123], ["O", "2i", 0.4733, 0.2934, 0.8215]], "relaxed_in": "r²SCAN", "starting_structure": "a calculated one from the Materials Project"}, "ground_state": {"method": "r²SCAN", "program": "our DFT code", "energy_above_hull_meV_per_atom": 0, "magnetic_order": "ferrimagnetic"}, "notes_on_the_results": {"notes": ["The remaining notes are on the crystal's structure and ground state.", "Its opposed Cu moments are equal, as in an antiferromagnet, and it counts as ferrimagnetic only because no symmetry relates their sites.", "Without a U, the gap in r²SCAN of a compound with moments on an open d shell can be several times too narrow."]}, "run_times": {"this_property": ["Our DFT code, r²SCAN single point with density of states (28 atoms, 4×4×4 k-mesh, 8×8×8 k-mesh for the density of states, spin-polarised): 5.9 min on 16 vCPUs (AMD EPYC)."]}}